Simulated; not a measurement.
{"formula": "Li9Mg3(PO4)4F3", "space_group": "P6_3", "property": "effective masses", "method": {"name": "r²SCAN without spin–orbit coupling or phonons, as the bare bands' conductivity masses, averaged over each edge's carriers at 300 K", "program": "The DFT code and BoltzTraP2 26.3.1", "known_error": "We have no test on bands as narrow as its holes', whose masses depend strongly on the functional, and whose real carriers often hop as small polarons, while in our tests the electrons' masses of 12 semiconductors were 8% off HSE06's."}, "notes": ["A carrier's mass is the harmonic mean over directions.", "The distance to the next band is the least at one k-point, among the states within 0.1 eV of the edge.", "A density-of-states mass gives the effective density of states at 300 K, and can lie under the conductivity mass where a band isn't parabolic.", "Values are capped at 50 mₑ. A heavier mass is only rough, and the interpolation's noise can make it far too light.", "The remaining notes are on the crystal's structure and ground state.", "The gap in r²SCAN is typically 20 to 30% too narrow, by our tests."], "values": {"electron_mass_mₑ": 0.61, "electron_masses_by_direction_mₑ": {"in the ab plane": 0.62, "along c": 0.58}, "electron_density_of_states_mass_mₑ": 0.6, "effective_density_of_conduction_states_at_300_K_per_cm3": 1.2e+19, "conduction_bottom_at": "Γ", "distance_to_the_next_conduction_band_eV": 0.92, "hole_mass_mₑ": 9.7, "hole_masses_by_direction_mₑ": {"in the ab plane": "over 50", "along c": 3.3}, "hole_density_of_states_mass_mₑ": 8.0, "effective_density_of_valence_states_at_300_K_per_cm3": 5.7e+20, "valence_top_at": "K", "distance_to_the_next_valence_band_eV": 0.01}, "structure": {"cell": {"a": 12.597, "c": 5.005}, "sites": [["Li", "6c", 0.0819, 0.168, 0], ["Li", "6c", 0.0872, 0.419, 0.0858], ["Li", "6c", 0.1752, 0.5649, 0.5507], ["Mg", "6c", 0.0664, 0.6406, 0.0839], ["P", "2b", "1/3", "2/3", 0.0582], ["P", "6c", 0.1524, 0.8337, 0.5979], ["O", "2b", "1/3", "2/3", 0.7485], ["O", "6c", 0.0711, 0.7154, 0.4445], ["O", "6c", 0.0846, 0.1773, 0.5988], ["O", "6c", 0.0992, 0.3803, 0.4708], ["O", "6c", 0.1648, 0.8057, 0.895], ["O", "6c", 0.2019, 0.6039, 0.1682], ["F", "6c", 0.0409, 0.5241, 0.7749]], "relaxed_in": "r²SCAN", "starting_structure": "a calculated one from the Materials Project"}, "ground_state": {"method": "r²SCAN", "program": "dft", "energy_above_hull_meV_per_atom": 8, "magnetic_order": "none"}, "notes_on_the_results": {"notes": ["Holes, whose edge lies at K: 290 mₑ in the ab plane and 3.31 along c, with a harmonic mean of 9.70. Their density-of-states mass, with all bands and valleys, is 7.99 mₑ. At the edge's own wavevector, the next band lies 0.12 eV lower. Among the states within 0.1 eV of the edge, that vertical distance falls to about 0.01 eV."]}, "run_times": {"this_property": ["r²SCAN single point with band energies, 5 runs (70 atoms, 20 k-points): from 26 s (bands at 20 k-points) to 5.6 min (bands at 320 k-points) on 16 vCPUs (AMD EPYC), summing to 13 min.", "BoltzTraP2, band interpolation and Boltzmann transport (70 atoms, 15 bands, 123 irreducible k-points): 6 s on 4 vCPUs (AMD EPYC).", "Together these used 3.4 vCPU-hours."]}}